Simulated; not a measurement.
{"formula": "TiNb5C5", "space_group": "C2/m", "property": "surface energy and work function", "of": {"face": "(0 1 0)", "termination": "TiNb5C5, with TiNb5C5 at 2.24 Å beneath it as cut"}, "method": {"name": "r²SCAN on a slab", "program": "dft", "known_error": "In our r²SCAN tests, work functions were 0.2 eV too low on average and up to 0.7 (37 faces of 16 crystals), and five elements' mean surface energies within 21% of measurement; compounds' are untested."}, "notes": ["The surface stress is rough: in our test on one face of a metal, it went from 0.8 to 1.9 N/m with the mesh and the thickness.", "The cut breaks 27.3 Nb–Nb (3.08 to 3.20 Å), 13.7 Nb–C (2.24 Å), 13.7 Ti–Nb (3.15 Å) and 3.4 Ti–C (2.24 Å) bonds per nm², for the two new faces together.", "The slab is bare and stoichiometric. A learned potential (PET-OMat) chose its cut and starting positions, from which r²SCAN relaxed it. A reconstruction may have been missed, and no other thickness was tried."], "values": {"surface_energy_J_per_m2": 1.8, "work_function_eV": 3.73, "tensile_surface_stress_averaged_over_directions_N_per_m": 2.5, "outer_atoms_move_out_from_slab_middle_A": {"Ti": -0.15, "Nb": -0.13, "C": {"least": 0.02, "greatest": 0.12}}}, "structure": {"cell": {"a": 9.891, "b": 4.473, "c": 6.256, "beta": 108.84}, "sites": [["Ti", "2a", 0, 0, 0], ["Nb", "2c", 0, 0, 0.5], ["Nb", "4i", 0.3269, 0, 0.6708], ["Nb", "4i", 0.3297, 0, 0.1607], ["C", "2b", 0, 0.5, 0], ["C", "4i", 0.164, 0, 0.331], ["C", "4i", 0.1671, 0, 0.8362]], "relaxed_in": "r²SCAN", "starting_structure": "a calculated one from the Alexandria database", "slab": {"atoms": 55, "thickness_A": 11.2, "surface_cell": {"a": 6.26, "b": 9.85, "gamma": 108.1}}}, "ground_state": {"method": "r²SCAN", "program": "dft", "energy_above_hull_meV_per_atom": 31, "magnetic_order": "none"}, "run_times": {"this_property": ["The learned potential PET-OMat, first guess at the structure, which DFT may not use (11 atoms): 10 s on 4 vCPUs (Intel Xeon).", "The learned potential PET-OMat, screening and relaxations of candidate slabs, 3 runs (at most 112 atoms): from 22 s (1 face) to 4.0 min (15 faces) on 16 vCPUs, summing to 5.0 min.", "r²SCAN relaxation in a fixed cell (55 atoms, 24 k-points, cell with vacuum, 6 steps): 5 s on one H100 GPU.", "r²SCAN relaxation in a fixed cell, 3 runs (cell with vacuum): from 33 s (22 atoms, 81 k-points, 5 steps) to 51 s (44 atoms, 35 k-points, 6 steps) on 16 vCPUs (AMD EPYC), summing to 2.2 min.", "r²SCAN single point, 3 runs: from 1.8 min (11 atoms, 1,560 k-points) to 1.9 min (55 atoms, 54 k-points, cell with vacuum) on 4 vCPUs (Intel Xeon 6975P-C), summing to 5.5 min.", "r²SCAN single point, 5 runs: from 21 s (11 atoms, 1,859 k-points) to 63 s (33 atoms, 104 k-points, cell with vacuum) on 16 vCPUs (AMD EPYC), summing to 3.5 min.", "Together these used 3.2 vCPU-hours and 5 s of an H100.", "These runs were for 4 cuts of its faces together."]}}